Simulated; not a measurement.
{"series": "Binding of CN⁻, to give M(I) with 4 × cyanide, at a net charge of −3", "what_changes": "the element M", "about": "These values are gathered from the members' own records, and the series may have further members that aren't given here. A pair of members is compared in the methods that have both. The methods disagree on it if two put it in opposite orders, each by more than any stated margin, and it's otherwise too close to tell if one is within that margin. Signs are counted likewise. A percentage is null where the mean size is within the margin. Agreement between methods doesn't show that they're right.", "quantities": [{"quantity": "log₁₀ K of binding, with 12 outer waters", "methods_and_checks": ["Single points in def2-TZVPD and SMD water, with any CCSD(T) in a local approximation (DLPNO) and near its basis limit, on B3LYP-D4's structures and vibrations of the lowest forms that a learned potential proposed, at 25 °C. Any CCSD(T) has ωB97M-V's outer waters. All methods share their arrangements, which scatter by about 6 kJ/mol a solute, so small differences between members may be chance. Against 553 binding constants that were measured, or follow from measured constants, ωB97M-V's values with 12 outer waters were 2.5 powers of ten off on average (50% of their mean size), with a mean error of +1.8. The other methods' average misses were: PBE0-D3(BJ) 3.3, r²SCAN-D4 2.9, CCSD(T) 2.5 (on 131). Between like-charged cases that differ only in the ion or the ligand, the 2741 changes were off by 67% of their measured mean size, and 92% of the 1754 of a power of ten or more had the right sign. Within one oxidation state, the 2708 changes were off by 67% of their measured mean size, and 92% of the 1736 of a power of ten or more had the right sign. The check of ωB97M-V, whose marks were 2 powers of ten, 50% and 85%, was missed."], "members": [{"member": "Cu", "note": "[Cu(CN)₃]²⁻ + CN⁻ ⇌ [Cu(CN)₄]³⁻.", "ωB97M-V": 0.5, "PBE0-D3(BJ)": 0.3, "r²SCAN-D4": 2.4}, {"member": "Ag", "note": "[Ag(CN)₃]²⁻ + CN⁻ ⇌ [Ag(CN)₄]³⁻.", "ωB97M-V": -2.1, "PBE0-D3(BJ)": -4.9, "r²SCAN-D4": -4.5}], "agreement": {"margin": 0.5, "all methods": {"on_each_member's_sign": {"agree": 1, "disagree": 0, "too_close_to_tell": 1}, "on_each_pair's_order": {"agree": 1, "disagree": 0}}, "PBE0-D3(BJ) against ωB97M-V": {"on_each_member's_sign": {"agree": 1, "disagree": 0, "too_close_to_tell": 1}, "on_each_pair's_order": {"agree": 1, "disagree": 0}, "mean_difference": -1.5, "mean_absolute_difference_as_percent_of_the_mean_size": 115.4, "mean_absolute_difference_in_changes_between_members_as_percent_of_their_mean_size": 100.0}, "r²SCAN-D4 against ωB97M-V": {"on_each_member's_sign": {"agree": 1, "disagree": 0, "too_close_to_tell": 1}, "on_each_pair's_order": {"agree": 1, "disagree": 0}, "mean_difference": -0.25, "mean_absolute_difference_as_percent_of_the_mean_size": 165.4, "mean_absolute_difference_in_changes_between_members_as_percent_of_their_mean_size": 165.4}}}, {"quantity": "log₁₀ K of binding, with no outer waters", "methods_and_checks": ["Single points in def2-TZVPD and SMD water, with any CCSD(T) in a local approximation (DLPNO) and near its basis limit, on B3LYP-D4's structures and vibrations of the lowest forms that a learned potential proposed, at 25 °C. Each species' form was chosen by ωB97M-V, allowing for outer waters, and so needn't be its lowest without them, or in another method. Against 553 binding constants that were measured, or follow from measured constants, ωB97M-V's values with no outer waters were 9.3 powers of ten off on average (185% of their mean size), with a mean error of +9.3. The other methods' average misses were: PBE0-D3(BJ) 10.0, r²SCAN-D4 10.1, LC-ωPBE-D3(BJ) 10.4, CCSD(T) 9.1 (on 188). Between like-charged cases that differ only in the ion or the ligand, the 2741 changes were off by 121% of their measured mean size, and 93% of the 1754 of a power of ten or more had the right sign. Within one oxidation state, the 2708 changes were off by 120% of their measured mean size, and 93% of the 1736 of a power of ten or more had the right sign. The check of ωB97M-V, whose marks were 2 powers of ten, 50% and 85%, was missed."], "members": [{"member": "Cu", "note": "[Cu(CN)₃]²⁻ + CN⁻ ⇌ [Cu(CN)₄]³⁻.", "ωB97M-V": 0.1, "PBE0-D3(BJ)": 0.9, "r²SCAN-D4": 3.0, "LC-ωPBE-D3(BJ)": 1.7}, {"member": "Ag", "note": "[Ag(CN)₃]²⁻ + CN⁻ ⇌ [Ag(CN)₄]³⁻.", "ωB97M-V": -1.6, "PBE0-D3(BJ)": -2.0, "r²SCAN-D4": -1.4, "LC-ωPBE-D3(BJ)": -1.4}], "agreement": {"margin": 0.5, "all methods": {"on_each_member's_sign": {"agree": 1, "disagree": 0, "too_close_to_tell": 1}, "on_each_pair's_order": {"agree": 1, "disagree": 0}}, "PBE0-D3(BJ) against ωB97M-V": {"on_each_member's_sign": {"agree": 1, "disagree": 0, "too_close_to_tell": 1}, "on_each_pair's_order": {"agree": 1, "disagree": 0}, "mean_difference": 0.2, "mean_absolute_difference_as_percent_of_the_mean_size": 70.6, "mean_absolute_difference_in_changes_between_members_as_percent_of_their_mean_size": 70.6}, "r²SCAN-D4 against ωB97M-V": {"on_each_member's_sign": {"agree": 1, "disagree": 0, "too_close_to_tell": 1}, "on_each_pair's_order": {"agree": 1, "disagree": 0}, "mean_difference": 1.55, "mean_absolute_difference_as_percent_of_the_mean_size": 182.4, "mean_absolute_difference_in_changes_between_members_as_percent_of_their_mean_size": 158.8}, "LC-ωPBE-D3(BJ) against ωB97M-V": {"on_each_member's_sign": {"agree": 1, "disagree": 0, "too_close_to_tell": 1}, "on_each_pair's_order": {"agree": 1, "disagree": 0}, "mean_difference": 0.9, "mean_absolute_difference_as_percent_of_the_mean_size": 105.9, "mean_absolute_difference_in_changes_between_members_as_percent_of_their_mean_size": 82.4}}}, {"quantity": "the product's shortest bond from the centre to that ligand, in Å", "methods_and_checks": ["B3LYP-D4 in C-PCM water, with no outer waters. Each species' form was chosen by ωB97M-V, allowing for outer waters, and so needn't be its lowest without them, or in another method."], "members": [{"member": "Cu", "note": "In [Cu(CN)₄]³⁻.", "B3LYP-D4": 2.03}, {"member": "Ag", "note": "In [Ag(CN)₄]³⁻.", "B3LYP-D4": 2.258}]}]}